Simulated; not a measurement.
{"formula": "La2GaN3", "space_group": "C2/c", "property": "elastic stiffness", "method": {"name": "r²SCAN, from the stresses under strains of about 1% with the atoms relaxed, at 0 K", "program": "dft", "known_error": "In our tests of r²SCAN on semiconductors and insulators without moments, the bulk modulus was typically 6% from the measured one (167 crystals), and the shear modulus 4%, mostly too high (57)."}, "notes": ["The constants are the independent ones, in Voigt's notation, with x along a and y in the plane of a and b.", "The first three moduli are a polycrystal's, as Hill's means of Reuss's and Voigt's bounds, and they give the sound speeds and the Debye temperature. The hydrostatic bulk modulus is a single crystal's, in the limit of zero pressure. The minimum conductivity is Cahill's estimate of what vibrations alone would carry in the same solid fully disordered, at high temperature, and isn't the crystal's.", "An elastically stable crystal can still have unstable vibrations.", "The remaining notes are on the crystal's structure and ground state.", "The gap in r²SCAN is typically 20 to 30% too narrow, by our tests."], "values": {"bulk_modulus_GPa": 132, "shear_modulus_GPa": 64.1, "young_modulus_GPa": 166, "poisson_ratio": 0.29, "elastically_stable": true, "elastic_constants_GPa": {"C11": 177, "C12": 81.5, "C13": 85.6, "C22": 248, "C23": 97.7, "C33": 270, "C44": 75.8, "C55": 82.0, "C66": 37.3, "C15": -18.5, "C25": -8.2, "C35": 1.3, "C46": -5.4}, "density_g_per_cm3": 6.92, "hydrostatic_bulk_modulus_GPa": 129, "bulk_modulus_bounds_GPa": [129, 136], "shear_modulus_bounds_GPa": [60.6, 67.7], "universal_anisotropy_index": 0.63, "bulk_over_shear_modulus": 2.06, "young_moduli_along_x_y_z_GPa": [134, 195, 211], "linear_compressibilities_along_x_y_z_per_TPa": [3.99, 2.1, 1.68], "longitudinal_sound_speed_km_per_s": 5.61, "transverse_sound_speed_km_per_s": 3.04, "mean_sound_speed_km_per_s": 3.4, "debye_temperature_K": 405, "minimum_lattice_thermal_conductivity_W_per_m_K": 1.0}, "measured": ["Measured on La2GaN3 (phase not stated): density 6.97 g/cm³ (167 K, calculated from X-ray cell)."], "structure": {"cell": {"a": 5.714, "b": 10.932, "c": 11.993, "beta": 93.48}, "sites": [["La", "8f", 0.2391, 0.1053, 0.4252], ["La", "8f", 0.2395, 0.2068, 0.8491], ["Ga", "8f", 0.2308, 0.4985, 0.3372], ["N", "4e", 0, 0.5982, 0.25], ["N", "4e", 0, 0.9926, 0.25], ["N", "8f", 0.1741, 0.3229, 0.3703], ["N", "8f", 0.2176, 0.1005, 0.0286]], "relaxed_in": "r²SCAN", "starting_structure": "a calculated one from the Materials Project"}, "ground_state": {"method": "r²SCAN", "program": "dft", "energy_above_hull_meV_per_atom": 0, "magnetic_order": "none"}, "run_times": {"this_property": ["r²SCAN relaxation in a fixed cell for the elastic constants, 8 runs (24 atoms, 60 k-points): from 54 s to 5.9 min (both of those: 5 steps) on 4 vCPUs, summing to 20 min.", "r²SCAN relaxation in a fixed cell for the elastic constants (24 atoms, 60 k-points, 3 steps): 3 s on one H100 GPU.", "Together these used 81 vCPU-minutes and 3 s of an H100."]}}